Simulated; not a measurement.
{"formula": "La3RhIrPdSn3", "space_group": "P-6", "property": "optical response and colour of a metal", "method": {"name": "r²SCAN", "program": "dft", "known_error": "In our tests on 21 metals, its reflectance near 633 nm missed the measured one by 4 percentage points in the median, but by 19 to 28 in copper, TiN and AuAl₂, and in an earlier test by 38 in VN."}, "notes": ["The spectrum is that of independent particles, without local fields or spin–orbit coupling. The free electrons' damping isn't calculated, but taken as 0.1 eV. The transitions between bands are smeared by 0.1 eV, and their lifetimes, which would smooth peaks and dips, are left out.", "A reflectance is a flat surface's at normal incidence, and the colour is that of its mirror reflection in daylight. They and ε are means over polarisations. The film is free-standing and has that mean ε, and the sunlight is AM1.5G. The sphere is far smaller than the wavelength, and a value for a range is a mean over photon energy. The dip is the lowest clear local minimum from 390 to 750 nm, and its place is only rough.", "r²SCAN misplaces the f levels of La, so the transitions from or to them are unreliable.", "The lowest plasmon is taken as the first energy at which ε₁ rises through zero with an ε₂ under 2, or under 5 if that zero is sharp. The strongest peak of energy loss can lie far higher. Over 8 eV ε₁ often grazes zero, so the plasmon can be many eV wide, and another zero could have counted. Its energy hasn't been tested against measurement."], "values": {"unscreened_plasma_energy_of_free_electrons_eV": 2.77, "least_unscreened_plasma_energy_over_polarisations_eV": 2.57, "polarisation_of_plasmon_and_onset": "along c", "lowest_plasmon_eV": 13.4, "interband_onset_eV": null, "reflectance_percent": {"450 nm": 48, "550 nm": 48, "633 nm": 53, "650 nm": 51}, "permittivity_at_633_nm": {"ε1": 7.7, "ε2": 23}, "dip_in_reflectance": {"wavelength_nm": 700, "reflectance_percent": 49}, "interband_ε2": {"0.5 eV": 32, "0.75 eV": 16, "1 eV": 14, "1.25 eV": 21, "1.5 eV": 25, "2 eV": 23, "3 eV": 15, "5 eV": 9.5}, "colour_CIELAB": {"L*": 76, "a*": 4, "b*": 2, "C*": 4}, "sunlight_absorbed_by_an_opaque_piece_percent": 50, "daylight_through_a_10_nm_film_percent": 24, "width_of_hyperbolic_range_eV": 0.0, "absorption_of_a_small_sphere_in_water_um2_per_um3": {"400 to 700 nm": 13, "700 to 1350 nm": 4.3}, "mean_interband_ε2_from_800_to_2500_nm": 20}, "structure": {"cell": {"a": 7.6, "c": 4.21}, "sites": [["La", "3j", 0.0097, 0.4207, 0], ["Rh", "1a", 0, 0, 0], ["Ir", "1d", "1/3", "2/3", 0.5], ["Pd", "1f", "2/3", "1/3", 0.5], ["Sn", "3k", 0.0002, 0.7562, 0.5]], "relaxed_in": "r²SCAN", "starting_structure": "a calculated one from the Open Quantum Materials Database"}, "ground_state": {"method": "r²SCAN", "program": "dft", "energy_above_hull_meV_per_atom": 0, "magnetic_order": "none"}, "notes_on_the_results": {"notes": ["The free electrons' plasma energy is 2.77 eV (2.6 across c and 3.1 along c). The plasmon is given for light polarised along c, where the crystal conducts best. That polarisation's ε₁ first rises through zero at 0.66 eV, but with an ε₂ of 13 that is too damped to count as a plasmon. The lowest zero that is sharp, or has little loss, is the plasmon at 13.40 eV.", "Up to 8 eV, the mean ε₂ of the transitions between bands has a local peak of 25 at 1.5 eV. For light polarised along c, the ε₂ of the transitions between bands is already over 1 at 0.3 eV, the lowest energy that is looked at, so no onset is given. A clear window, in which it stays under 1 just above the plasmon, is looked for only where the plasmon lies under 5 eV.", "At 633 nm, depending on the polarisation, it reflects 54% across c and 49% along c, a contrast of 5 points.", "The absorption of a small sphere of it in water has no strong, clear peak between 0.5 and 5 eV, but rises to 55 μm² per μm³ by 5 eV. The sphere's plasmon needs ε₁ near −3.5 and a small ε₂.", "From 0.66 eV to 0.81 eV, ε₁ is negative for one polarisation and positive for another, and that is the widest of several such stretches. But to count as hyperbolic it has to be larger in size than ε₂ in both, and no such range is 0.05 eV wide. Within that stretch it comes nearest at 0.72 eV, where ε is −6.8 + 22i across c and 4.1 + 13i along c."]}, "run_times": {"this_property": ["r²SCAN single point with independent-particle optics (9 atoms, 360 k-points, 176 bands, k·p interpolation between the k-points): 2.5 min on 4 vCPUs (AMD EPYC)."]}}